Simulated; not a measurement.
{"formula": "CdZnSeS", "space_group": "P3m1", "property": "band gap", "method": {"name": "HSE06, without phonons or spin–orbit coupling, but for the values that name the coupling", "program": "dft", "known_error": "In our tests on 150 semiconductors to which it gave 1 to 4 eV, HSE06 missed the measured gap by 0.3 eV on average, and was up to about 1 eV too narrow in ionic ones."}, "notes": ["In our tests on 16 gaps under 4 eV, HSE06 with the coupling was 0.2 eV narrower than measured on average, and it can be 1 eV narrower in an ionic crystal."], "values": {"band_gap_eV": 2.24, "gap_type": "direct", "valence_top_at": "Γ", "conduction_bottom_at": "Γ", "least_direct_gap_eV": 2.24, "band_gap_with_spin_orbit_eV": 2.16}, "measured": ["Measured on Cd0.5Zn0.5S0.5Se0.5 (wurtzite, P63mc): band gap 2.45 eV (film, 300 K, optical transmission).", "Measured on Cd0.5Zn0.5S0.5Se0.5 (wurtzite, P63mc): band gap 2.43 eV (film, 300 K, optical transmission)."], "structure": {"cell": {"a": 4.074, "c": 6.691}, "sites": [["Cd", "1a", 0, 0, 0], ["Zn", "1b", "1/3", "2/3", 0.4852], ["Se", "1a", 0, 0, 0.6043], ["S", "1b", "1/3", "2/3", 0.1374]], "relaxed_in": "r²SCAN", "starting_structure": "a calculated one from the Open Quantum Materials Database"}, "ground_state": {"method": "r²SCAN", "program": "dft", "energy_above_hull_meV_per_atom": 41, "band_gap_eV": 1.7, "magnetic_order": "none"}, "notes_on_the_results": {"notes": ["The gap with spin–orbit coupling is HSE06's, less the 0.08 eV that the coupling takes from the gap in r²SCAN on this structure."]}, "run_times": {"this_property": ["HSE06 single point (4 atoms, 144 k-points): 10 s on 16 vCPUs (AMD EPYC).", "r²SCAN+SOC single point with band energies (4 atoms, 144 k-points, with a search for the band edges over many further k-points): 7 s on 16 vCPUs (AMD EPYC).", "Together these used 4.5 vCPU-minutes.", "Of these, the runs added for a study of the band edges with spin–orbit coupling (methods run: r²SCAN+SOC) used 1.9 vCPU-minutes.", "A calculation may also rest on runs that weren't added for it."]}}